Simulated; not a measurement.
{"material": "amorphous SiO₂/largely crystalline HfO₂ with an oxide layer of 50% Ca and 50% Ga", "family": "dipole layers between amorphous silica and largely crystalline hafnia", "design": {"dopant": "Ca", "codopant": "Ga", "share": 50}, "added_cations_1e14_per_cm2": {"Ca": 3.63, "Ga": 3.63}, "method": "Learned potentials made this structure. NEP89 quenched the two films, and PET-MAD relaxed them, and then, with every mass set to 25 u, melted the middle of the stack at 5000 K, held it at 3200 K for 4.5 ps, cooled it to 1400 K in 9 ps and then to 100 K, and relaxed it. r²SCAN at 500 eV (PAW, Γ point, dipole correction) then relaxed it for up to 12 steps, towards 0.12 eV/Å. Atoms tagged 0 stayed where the potentials put them, and those tagged 2 moved as one body. The undoped stacks' and crystalline oxides' values were calculated beforehand in the DFT code, with the same PAW files. A threshold shift is the vacuum step of a blank, which is the same stack with a layer of HfO₂, less this stack's.", "check_against_measurements": "This method missed its check: for six elements, differences between mean shifts were 0.32 V off, where 0.25 was allowed and predicting no change gives 0.44. That supports a large change's direction, and not its size. The other quantities are unchecked. No measured shift was compared for Ca. No measured shift was compared for Ga.", "limits": "There is no silicon channel, gate metal or fixed charge, and the layer was put at the interface by hand. The potentials have no explicit long-range electrostatics. PET-MAD's energies favour large dipoles more than r²SCAN's do, so it probably exaggerates differences between layers. The slab's free faces can set its gap. The melt's height is fixed by an assumed volume for each oxide, which the added thickness mostly repeats.", "note": "This is one small glass. Its step scatters from glass to glass by 0.6 to 1.2 V, depending on the layer, so only the mean of many is a prediction. A state's shares are as the DFT code divides it among the atoms, and another division would give other shares.", "zero_of_the_shifts": "The blank only adds HfO₂ to HfO₂, which should shift nothing, yet its vacuum step lies 0.26 ± 0.05 V from that of the stack with no layer, for an unknown cause. So the zero of these shifts is unsure by about that much, and those from the blank were mostly more negative than the measured ones.", "threshold_shift_of_all_cells_V": {"mean": -0.454, "standard_error": 0.081, "cells": 127, "mean_from_the_stack_with_no_layer": -0.193}, "r2SCAN": {"vacuum_step_hafnia_less_silica_eV": -0.041, "slab_gap_eV": 3.737, "highest_filled_state_shares": {"Si": 0.0, "O": 0.94, "Hf": 0.06, "Ca": 0.0, "Ga": 0.0}, "lowest_empty_state_shares": {"Si": 0.0, "O": 0.52, "Hf": 0.46, "Ca": 0.0, "Ga": 0.01}, "threshold_shift_V": -1.12, "largest_force_left_eV_per_angstrom": 0.156, "dopants": {"Ca": {"effective_coordination_number": 5.56, "oxygen_bond_angstrom": 2.397, "share_of_its_oxygens_on_Si": 0.57, "share_of_its_oxygens_on_Hf": 0.62}, "Ga": {"effective_coordination_number": 4.05, "oxygen_bond_angstrom": 1.854, "share_of_its_oxygens_on_Si": 0.33, "share_of_its_oxygens_on_Hf": 0.73}}, "Si_O_Si_bridges": 40, "oxygens_on_one_Si": 17, "O_O_bonds": 0}, "structure_from_the_learned_potentials": {"cell_angstrom": [10.5, 10.5, 29.0], "elements": "Si Si O O Si O Si O Si Si O O O O O O Si O O Si O O Si O O O O O Si O O O O Si O O Si Si O O Si O Si Si O O Si Si O O O O O O Si O O O O O O O Si O O Si O Si Si O O Si O O O O O O Hf O Hf O O O Hf O O O O O O O Hf O O Hf O O O Hf O Hf Hf Hf Hf O Hf O Hf Hf O Hf O O O O O Hf O O Hf Hf O O Hf Hf O O O O O O O O O Hf Hf O O O Hf O Hf Hf Ca Ca Ca O Ga O O O O O O Ga Ca Ga O O O Ga", "tags": "010100001110000111011110010011111110011000011100010101100011100111101110222111122111211111221222111121221221211221212112212121111211122211211112111111111111111111", "positions_angstrom": [[4.026, 0.804, 6.172], [7.861, 3.03, 15.436], [7.85, 9.579, 5.326], [7.014, 4.744, 12.137], [6.425, 9.243, 6.084], [7.815, 1.216, 8.54], [9.622, 6.257, 6.002], [5.628, 2.714, 8.82], [1.362, 7.995, 9.691], [2.643, 2.516, 10.876], [0.793, 5.749, 12.296], [0.784, 2.546, 5.482], [5.471, 4.987, 5.533], [0.204, 5.222, 5.301], [9.85, 6.064, 7.62], [5.528, 5.322, 9.716], [6.622, 1.666, 9.614], [10.275, 7.988, 10.004], [6.724, 6.075, 7.594], [7.008, 5.795, 9.152], [0.166, 4.568, 9.874], [3.62, 3.648, 10.253], [0.37, 4.425, 11.451], [9.876, 7.841, 5.655], [8.093, 5.905, 5.492], [1.987, 9.487, 9.203], [2.8, 4.302, 5.421], [1.184, 4.244, 7.494], [7.951, 3.934, 11.166], [5.858, 0.445, 10.304], [1.509, 6.596, 8.818], [2.027, 1.739, 9.574], [5.378, 7.546, 12.378], [4.712, 4.026, 9.12], [7.998, 4.597, 9.656], [3.598, 0.368, 7.706], [8.024, 10.09, 8.45], [1.555, 7.269, 12.528], [7.626, 7.145, 9.742], [4.524, 2.376, 6.016], [1.084, 0.961, 5.785], [5.212, 10.276, 5.7], [9.383, 9.387, 5.896], [8.722, 8.11, 10.489], [9.419, 3.893, 11.925], [9.214, 0.23, 12.792], [1.238, 4.073, 5.882], [2.177, 0.593, 8.495], [4.113, 4.438, 7.673], [7.143, 9.156, 13.917], [6.049, 7.687, 5.686], [2.271, 7.696, 11.062], [2.629, 0.649, 5.304], [8.261, 9.575, 9.949], [5.908, 8.141, 13.861], [6.734, 9.429, 7.686], [9.28, 9.691, 7.501], [1.032, 0.646, 7.372], [0.16, 2.103, 14.503], [1.489, 3.29, 11.718], [0.58, 8.466, 12.844], [10.432, 10.447, 5.203], [4.257, 4.004, 6.116], [4.748, 10.0, 12.807], [7.383, 2.419, 10.902], [9.482, 1.009, 14.186], [8.543, 7.893, 12.031], [0.467, 5.274, 8.514], [3.825, 0.747, 13.223], [8.549, 4.521, 15.406], [2.6, 0.403, 14.187], [6.55, 6.152, 5.999], [5.382, 9.836, 22.985], [7.847, 8.417, 21.642], [2.832, 9.96, 23.098], [9.529, 0.608, 18.449], [4.322, 4.693, 13.252], [0.089, 1.206, 21.107], [10.141, 6.844, 16.736], [10.355, 9.988, 23.141], [9.683, 1.413, 22.788], [3.182, 8.174, 17.1], [0.158, 8.288, 21.16], [10.046, 5.219, 17.975], [9.45, 4.751, 22.655], [2.603, 7.003, 13.713], [8.28, 2.207, 16.71], [9.83, 7.126, 14.84], [4.178, 5.787, 18.668], [10.412, 4.924, 20.885], [2.943, 6.617, 23.026], [7.871, 4.565, 21.471], [3.07, 1.079, 18.453], [0.447, 3.076, 22.935], [8.316, 6.443, 23.116], [6.603, 10.021, 21.415], [6.477, 6.596, 14.35], [6.854, 10.025, 17.058], [5.392, 4.806, 20.979], [3.261, 6.869, 15.591], [5.411, 1.361, 21.179], [3.714, 7.705, 19.109], [4.086, 8.299, 22.536], [1.776, 3.072, 21.409], [4.343, 3.555, 14.797], [2.599, 8.326, 21.122], [1.488, 10.023, 21.492], [8.621, 2.84, 19.486], [4.138, 1.113, 22.789], [7.501, 1.154, 18.195], [8.039, 6.966, 16.865], [9.508, 8.092, 22.693], [0.256, 6.503, 22.997], [5.195, 8.1, 20.778], [2.677, 4.864, 21.181], [3.577, 3.059, 18.618], [5.664, 1.803, 23.797], [5.208, 4.093, 19.054], [7.306, 9.98, 19.528], [8.534, 3.023, 23.497], [6.812, 6.391, 21.598], [8.68, 4.839, 19.312], [7.922, 0.933, 22.067], [6.927, 4.767, 18.067], [4.206, 5.0, 22.69], [6.781, 5.563, 16.136], [9.668, 10.237, 15.176], [4.086, 0.887, 16.715], [1.907, 6.772, 19.385], [3.363, 3.077, 22.86], [1.259, 2.834, 19.398], [7.771, 6.691, 19.727], [1.519, 6.001, 16.215], [5.435, 6.829, 22.973], [2.616, 1.208, 21.268], [1.57, 6.527, 21.428], [4.885, 9.586, 16.857], [1.577, 10.255, 19.377], [5.895, 4.356, 23.477], [6.045, 2.277, 18.708], [9.292, 8.74, 13.72], [4.79, 8.388, 15.066], [7.503, 8.303, 18.358], [6.724, 2.87, 22.557], [6.882, 0.626, 12.574], [4.494, 9.147, 10.839], [1.988, 4.798, 18.328], [4.617, 5.414, 15.945], [1.739, 1.492, 15.345], [4.156, 9.883, 18.792], [4.846, 1.871, 13.812], [5.662, 7.865, 17.965], [9.953, 8.497, 17.779], [6.307, 3.559, 15.483], [3.268, 1.358, 11.776], [0.402, 10.031, 17.949], [0.418, 4.463, 14.628], [10.203, 1.947, 19.417], [1.501, 0.783, 17.042], [2.44, 3.241, 15.327], [8.113, 2.012, 14.18], [5.693, 5.751, 12.751]]}, "structure_after_r2SCAN": {"cell_angstrom": [10.5, 10.5, 29.0], "elements": "Si Si O O Si O Si O Si Si O O O O O O Si O O Si O O Si O O O O O Si O O O O Si O O Si Si O O Si O Si Si O O Si Si O O O O O O Si O O O O O O O Si O O Si O Si Si O O Si O O O O O O Hf O Hf O O O Hf O O O O O O O Hf O O Hf O O O Hf O Hf Hf Hf Hf O Hf O Hf Hf O Hf O O O O O Hf O O Hf Hf O O Hf Hf O O O O O O O O O Hf Hf O O O Hf O Hf Hf Ca Ca Ca O Ga O O O O O O Ga Ca Ga O O O Ga", "tags": "010100001110000111011110010011111110011000011100010101100011100111101110222111122111211111221222111121221221211221212112212121111211122211211112111111111111111111", "positions_angstrom": [[4.026, 0.804, 6.172], [7.689, 3.267, 15.297], [7.85, 9.579, 5.326], [7.028, 4.95, 12.077], [6.425, 9.243, 6.084], [7.815, 1.216, 8.54], [9.622, 6.257, 6.002], [5.628, 2.714, 8.82], [1.32, 7.994, 9.731], [2.621, 2.507, 10.849], [0.739, 5.754, 12.327], [0.784, 2.546, 5.482], [5.471, 4.987, 5.533], [0.204, 5.222, 5.301], [9.85, 6.064, 7.62], [5.522, 5.318, 9.703], [6.638, 1.7, 9.624], [10.232, 7.984, 10.023], [6.724, 6.075, 7.594], [6.999, 5.812, 9.15], [0.202, 4.579, 9.886], [3.612, 3.626, 10.236], [0.363, 4.418, 11.471], [9.876, 7.841, 5.655], [8.093, 5.905, 5.492], [1.987, 9.493, 9.235], [2.8, 4.302, 5.421], [1.184, 4.244, 7.494], [7.925, 4.032, 11.16], [5.865, 0.501, 10.342], [1.493, 6.614, 8.835], [2.003, 1.759, 9.537], [5.209, 7.779, 12.239], [4.71, 4.021, 9.121], [8.014, 4.626, 9.618], [3.598, 0.368, 7.706], [8.024, 10.09, 8.45], [1.457, 7.298, 12.594], [7.598, 7.17, 9.73], [4.524, 2.376, 6.016], [1.084, 0.961, 5.785], [5.212, 10.276, 5.7], [9.383, 9.387, 5.896], [8.675, 8.131, 10.498], [9.388, 3.922, 11.903], [9.141, 0.373, 12.794], [1.238, 4.073, 5.882], [2.177, 0.593, 8.495], [4.113, 4.438, 7.673], [6.976, 9.342, 13.847], [6.049, 7.687, 5.686], [2.182, 7.721, 11.129], [2.629, 0.649, 5.304], [8.26, 9.599, 9.947], [5.588, 8.494, 13.747], [6.734, 9.429, 7.686], [9.28, 9.691, 7.501], [1.032, 0.646, 7.372], [0.088, 2.294, 14.422], [1.481, 3.271, 11.707], [0.436, 8.469, 12.88], [10.432, 10.447, 5.203], [4.257, 4.004, 6.116], [4.68, 10.054, 12.925], [7.34, 2.516, 10.905], [9.423, 1.198, 14.17], [8.44, 7.954, 12.036], [0.467, 5.274, 8.514], [3.725, 0.84, 13.234], [8.392, 4.748, 15.288], [2.471, 0.549, 14.165], [6.55, 6.152, 5.999], [4.769, 10.288, 22.819], [7.235, 8.868, 21.476], [2.219, 10.411, 22.932], [8.913, 0.936, 18.424], [4.29, 4.879, 12.947], [-0.507, 1.664, 20.961], [9.811, 7.22, 16.785], [9.742, 10.439, 22.975], [9.071, 1.865, 22.622], [2.684, 8.622, 16.942], [-0.451, 8.723, 21.0], [9.54, 5.585, 17.925], [8.838, 5.202, 22.489], [2.439, 7.02, 13.837], [7.95, 2.52, 16.656], [9.543, 7.352, 14.88], [3.55, 6.256, 18.207], [9.824, 5.368, 20.737], [2.33, 7.069, 22.86], [7.259, 5.017, 21.305], [2.482, 1.503, 18.433], [-0.166, 3.528, 22.769], [7.704, 6.894, 22.95], [5.99, 10.473, 21.249], [6.237, 6.886, 14.225], [6.299, 10.492, 16.862], [4.759, 5.316, 20.734], [3.028, 7.032, 15.761], [4.799, 1.812, 21.013], [3.137, 8.191, 18.954], [3.474, 8.751, 22.37], [1.164, 3.524, 21.243], [4.202, 3.846, 14.54], [1.987, 8.778, 20.956], [0.875, 10.474, 21.326], [7.99, 3.25, 19.395], [3.526, 1.565, 22.623], [6.906, 1.579, 18.063], [7.647, 7.325, 16.782], [8.896, 8.544, 22.527], [-0.356, 6.954, 22.831], [4.568, 8.502, 20.618], [2.064, 5.316, 21.016], [2.996, 3.491, 18.668], [5.052, 2.255, 23.631], [4.616, 4.599, 18.794], [6.66, 10.408, 19.358], [7.921, 3.474, 23.331], [6.2, 6.843, 21.433], [8.096, 5.254, 19.197], [7.31, 1.384, 21.901], [6.45, 5.184, 17.91], [3.593, 5.452, 22.524], [6.606, 5.82, 15.925], [9.53, 10.438, 15.203], [3.443, 1.312, 16.596], [1.33, 7.235, 19.206], [2.75, 3.529, 22.694], [0.633, 3.242, 19.257], [7.208, 7.134, 19.584], [1.192, 6.27, 16.263], [4.822, 7.281, 22.807], [2.004, 1.66, 21.102], [0.957, 6.978, 21.262], [4.344, 10.004, 16.712], [0.989, 10.686, 19.221], [5.282, 4.807, 23.311], [5.443, 2.784, 18.346], [9.114, 8.904, 13.69], [4.526, 8.595, 15.053], [7.006, 8.718, 18.184], [6.111, 3.322, 22.391], [6.801, 0.81, 12.617], [4.339, 9.352, 10.816], [1.414, 5.184, 18.32], [4.456, 5.564, 15.798], [1.718, 1.779, 15.32], [3.602, 10.317, 18.671], [4.708, 2.019, 13.737], [5.137, 8.356, 17.877], [9.463, 8.918, 17.698], [6.155, 3.807, 15.193], [3.244, 1.283, 11.693], [-0.189, 10.522, 17.699], [0.239, 4.758, 14.668], [9.578, 2.362, 19.257], [0.965, 1.312, 16.975], [2.302, 3.563, 15.077], [8.038, 2.191, 14.12], [5.665, 6.01, 12.609]]}, "run_times": ["melt and quench of 2 cells with the learned potential PET-MAD, 64 runs (162 atoms): 1,924 to 5,153 s each on 4 vCPUs (AMD EPYC, Intel Xeon).", "r²SCAN relaxation, 127 runs (162 atoms): 104 to 951 s each on 16 vCPUs (AMD EPYC, Intel Xeon).", "HSE06 single point, 4 runs (162 atoms): 453 to 1,264 s each on 16 vCPUs (AMD EPYC, Intel Xeon)."]}